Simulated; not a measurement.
{"formula": "Cs3NaNp3S8", "space_group": "R-3m", "property": "band gap", "method": {"name": "HSE06, without phonons or spin–orbit coupling", "program": "dft", "known_error": "We have no test on such magnets, and in our tests on four magnetic dioxides of actinides HSE06 missed the measured gap by 0.3 eV on average."}, "notes": ["The least direct gap is taken within one spin.", "Spin–orbit coupling, which is left out, splits a partly filled f shell, and may change this gap markedly.", "Coordinates of k are in the reciprocal axes of the conventional cell.", "The remaining notes are on the crystal's structure and ground state.", "A partly filled 5f shell has several states in r²SCAN, and a calculation can end in one that is up to 0.1 eV per atom above the lowest, with another gap and another ranking of the magnetic orders.", "The ground state's moments on neptunium are the spins alone, without the orbital moments that spin–orbit coupling brings. The real moments on neptunium, and their order, may be quite different, or they may vanish.", "r²SCAN puts the filled 5f levels of neptunium too high and the empty ones too low, so the real gap may be much wider than r²SCAN's.", "r²SCAN+rVV10 can choose the wrong magnetic order, or give one to a crystal that really has none."], "values": {"band_gap_eV": 2.21, "gap_type": "indirect, but nearly direct", "valence_top_at": "zone-boundary point k = (0, 0.5, 1)", "conduction_bottom_at": "zone-boundary point k = (0.5, 0, 0.5)", "least_direct_gap_eV": 2.23, "least_direct_gap_at": "zone-boundary point k = (0, 0.5, 1)", "band_gap_with_spin_orbit_eV": null}, "structure": {"cell": {"a": 8.138, "c": 23.971}, "sites": [["Cs", "9d", 0.5, 0, 0.5], ["Na", "3a", 0, 0, 0], ["Np", "9e", 0.5, 0, 0], ["S", "6c", 0, 0, 0.2717], ["S", "18h", 0.1554, 0.8446, 0.6072]], "relaxed_in": "r²SCAN+rVV10", "starting_structure": "a calculated one from the Alexandria database"}, "ground_state": {"method": "r²SCAN+rVV10", "program": "dft", "energy_above_hull_meV_per_atom": 32, "band_gap_eV": 1.1, "band_gap_with_spin_orbit_eV": 0.86, "magnetic_order": "ferrimagnetic"}, "notes_on_the_results": {"notes": ["Both edges belong to the majority spin.", "HSE06 with spin–orbit coupling isn't set up here for magnets. The change that the coupling makes in r²SCAN+rVV10 would leave a gap of 1.97 eV, but what it does to this partly filled shell there needn't hold in HSE06."]}, "run_times": {"this_property": ["HSE06 single point with band energies, 2 runs (15 atoms, 16 k-points, bands at 4 k-points, spin-polarised): 4.8 to 8.2 min each on 16 vCPUs (AMD EPYC).", "PBEsol+U single point, 2 runs (15 atoms, 9 k-points, spin-polarised): 67 s to 5.4 min each on 4 vCPUs (Intel Xeon).", "PBEsol+U search for the lowest filling of the orbitals (15 atoms, 9 k-points, spin-polarised, light settings): 9.2 min on 4 vCPUs (Intel Xeon).", "Together these used 4.5 vCPU-hours."]}}